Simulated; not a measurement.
{"formula": "Ba3LaTa2O9", "space_group": "P-3m1", "property": "electric field gradients and quadrupole couplings", "method": {"name": "r²SCAN", "program": "dft", "known_error": "In our tests on 74 crystals, 83 quadrupole couplings of various elements lay typically 10% from the measured ones, and within 25% four times in five, though small ones can be far off."}, "notes": ["The gradients are for atoms at rest. Vzz is the tensor's principal value of largest size. A coupling is the size of eQVzz/h, for the isotope's tabulated quadrupole moment Q (Stone, IAEA, INDC(NDS)-0833, 2021). A site's number counts its element's sites in the structure's order.", "Spin–orbit coupling is left out, which can move the gradients at and beside Ta. In our tests it moved some heavy elements' by next to nothing, and Bi's in Bi₂Se₃ by over half."], "caution": "Some of these results are doubtful; see the notes after them.", "structure": {"cell": {"a": 5.977, "c": 7.532}, "sites": [["Ba", "1a", 0, 0, 0], ["Ba", "2d", "1/3", "2/3", 0.3135], ["La", "1b", 0, 0, 0.5], ["Ta", "2d", "1/3", "2/3", 0.8425], ["O", "3e", 0.5, 0, 0], ["O", "6i", 0.1779, 0.8221, 0.6958]], "relaxed_in": "r²SCAN", "starting_structure": "a calculated one from the Alexandria database"}, "values": {"sites": {"Ba1": {"Vzz_1e21_V_per_m2": 0.26, "asymmetry": 0.0, "isotope": "137Ba", "quadrupole_coupling_size_MHz": 1.47, "highest_NQR_line_MHz": 0.737}, "Ba2": {"Vzz_1e21_V_per_m2": 3.13, "asymmetry": 0.0, "isotope": "137Ba", "quadrupole_coupling_size_MHz": 17.9, "highest_NQR_line_MHz": 8.93}, "La": {"Vzz_1e21_V_per_m2": -14.6, "asymmetry": 0.0, "Vzz_axis": "along c", "isotope": "139La", "quadrupole_coupling_size_MHz": 72.6, "highest_NQR_line_MHz": 15.5}, "Ta": {"Vzz_1e21_V_per_m2": 3.6, "asymmetry": 0.0, "isotope": "181Ta", "quadrupole_coupling_size_MHz": 276, "highest_NQR_line_MHz": 59.1}, "O1": {"Vzz_1e21_V_per_m2": 1.7, "asymmetry": 0.17, "isotope": "17O", "quadrupole_coupling_size_MHz": 1.05, "highest_NQR_line_MHz": 0.314}, "O2": {"Vzz_1e21_V_per_m2": -1.64, "asymmetry": 0.2, "isotope": "17O", "quadrupole_coupling_size_MHz": 1.02, "highest_NQR_line_MHz": 0.303}}}, "ground_state": {"method": "r²SCAN", "program": "dft", "energy_above_hull_meV_per_atom": 44, "magnetic_order": "none"}, "notes_on_the_results": {"notes": ["At Ba1, Ba2, Ta, O1 and O2, a coarser mesh of k-points may change the gradient by up to a quarter, or by 0.04 × 10²¹ V/m² where it is small.", "The remaining notes are on the crystal's structure and ground state.", "The ground state's Fermi level lies about 0.4 eV above a gap of about 3.7 eV, with 1 electron between them for every 15 atoms."]}, "run_times": {"this_property": ["r²SCAN single point with electric field gradients, 2 runs (15 atoms): 8 s (525 k-points) and 16 s (972 k-points) on 16 vCPUs (AMD EPYC)."]}}